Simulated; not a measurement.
{"reaction": "VCl3(OEt) → VCl3 + OEt", "what": "Loss of OEt from trichloro(ethoxo)vanadium as a radical, in the gas", "ligands": {"OEt": "ethoxo"}, "about": "Each species is calculated as one uncharged molecule in vacuum, in its lowest form found, whatever its form in a real solid, liquid or vapour. Molecules are chosen to fill series, and some have never been made.", "series": ["Loss of OEt from MCl3(OEt) as a radical, in the gas", "Loss of X from VCl3X as a radical, in the gas"], "method": {"program": "The DFT code, in Gaussian basis sets, with all electrons and scalar relativity (X2C).", "structures": "Shapes, conformers and spins were searched with the learned potential OrbMol-v2. The lowest few of each spin were then relaxed in PBE0-D3(BJ), which also gave the harmonic vibrations. That used x2c-TZVPPall on C and H, and the energies' basis on other atoms.", "energies": "Single points on those structures, each with a search for lower electronic states, in x2c-TZVPPall (quadruple zeta from K on) with added diffuse functions, and with no counterpoise correction. Open shells are unrestricted, and so is a singlet where that lowers it. Each species has the spin that is lowest in ωB97M-V, which is the main method. ωB97M(2) is a double hybrid. Its second-order term can fail badly for a partly filled d shell, above all in the first row.", "CCSD(T)": "On restricted Hartree–Fock orbitals, in x2c-TZVPPall, plus MP2's change on going to x2c-QZVPPall with added diffuse functions. Hf to Hg instead have cc-pwCVTZ-PP and cc-pwCVQZ-PP, with core potentials. The valence is correlated, with any shells just under it, and the rest is frozen. It isn't extrapolated to a complete basis. Where CCSD(T)'s reference wasn't Hartree–Fock's lowest determinant, both runs of MP2 kept that reference, by maximum overlap. ", "thermal_terms": "An ideal gas at 1 bar, of rigid rotors with PBE0-D3(BJ)'s unscaled harmonic vibrations. The entropy of modes under about 100 cm⁻¹ is damped by Grimme's formula. Only one conformer counts, so entropies and free energies of floppy molecules are rough. All the methods share these terms, and the spin–orbit shift.", "charges_and_bond_orders": "Intrinsic charges and spin populations come from the DFT code's own form of intrinsic atomic orbitals, and bond orders are Wiberg–Mayer indices in similar orbitals.", "spin_orbit_coupling": "Only degenerate radicals' first-order lowering is counted, from their PBE0 orbitals, or for a free atom from the DFT code's built-in PBE atom."}, "check_against_measurements": "This reaction counts as unchecked, as the check had too few cases like it. On 30 measured transition metals' bond enthalpies (nearly all to F, Cl or methyl, and none of them to Zr or Hf), ωB97M-V is off by a mean of 18 kJ/mol (4.8%), and passes the marks that were set beforehand.", "check_of_the_search": "Of 139 random reactions that were searched again, with 2.5 times the effort and other random starts, 0 of 263 species and 2 of 32 saddles came out over 4 kJ/mol lower. The largest fall in a barrier was 41 kJ/mol (13%). The reaction enthalpies moved by a mean of 0.1 kJ/mol (0.04%). That leaves out 1 whose repeat hadn't ended.", "doubts": ["Some of these results are doubtful; see the notes after them."], "products_less_reactants": {"enthalpy_at_298_K_kJ_per_mol": {"ωB97M-V": 297.1, "PBE0-D3(BJ)": 302.3, "r²SCAN-D4": 338.6, "ωB97M(2)": 346.5, "CCSD(T)": 339.0}, "agreement": "The 5 values agree on its sign. They span 49 kJ/mol, or 17% of ωB97M-V's.", "its_parts_kJ_per_mol": {"ωB97M-V electronic energy": 312.3, "spin–orbit shift": -1.0, "PBE0-D3(BJ) zero-point energy": -16.8, "heating to 298 K": 2.6}, "PBE0-D3(BJ)_entropy_at_298_K_J_per_mol_K": 184, "ωB97M-V_Gibbs_energy_at_1_bar_kJ_per_mol": {"298 K": 242, "500 K": 203, "700 K": 164}, "D3(BJ)_dispersion's_part_of_PBE0's_value_kJ_per_mol": 12.1}, "the_broken_bond_in_PBE0-D3(BJ)": {"ligand": "OEt", "distances_Å": {"V–O": 1.707}, "bond_order": 1.17, "relaxed_force_constant_N_per_m": 457, "ligand's_intrinsic_charge_e": -0.18, "ligand's_Bader_charge_e": -0.38, "electronic_energy_to_part_the_unrelaxed_fragments_kJ_per_mol": 357, "their_relaxation_afterwards_kJ_per_mol": {"the rest": -29, "the ligand": -10}}, "ceilings_on_the_rate": {"method": "A rough ceiling, as no path was searched: the equilibrium constant, times the rate at which the two products would rejoin if every collision of hard spheres 5 Å across did so, and at most kT/h. A barrier to rejoining, a change of spin or the need to line up makes the real rate lower, perhaps by powers of ten. It's the forward rate alone, in the high-pressure limit, so a small molecule at a reactor's pressure can be far slower, and a surface far faster. The rates aren't checked against measurements, and an error of 10 kJ/mol changes one 8-fold at 300 °C. The methods share their entropies, whose error can be tenfold too, and isn't in the spread.", "200 °C": {"log10_of_the_rate_per_s": {"ωB97M-V": -13.2, "PBE0-D3(BJ)": -13.8, "r²SCAN-D4": -17.8, "ωB97M(2)": -18.7, "CCSD(T)": -17.8}, "spread_across_methods_in_powers_of_ten": 5.5, "in_ωB97M-V": {"set_by": "the products' parting", "ΔH_kJ_per_mol": 296, "log10_of_the_prefactor_of_exp(−ΔH/RT)_per_s": 19.5}}, "300 °C": {"log10_of_the_rate_per_s": {"ωB97M-V": -7.5, "PBE0-D3(BJ)": -7.9, "r²SCAN-D4": -11.2, "ωB97M(2)": -12.0, "CCSD(T)": -11.3}, "spread_across_methods_in_powers_of_ten": 4.5, "in_ωB97M-V": {"set_by": "the products' parting", "ΔH_kJ_per_mol": 295, "log10_of_the_prefactor_of_exp(−ΔH/RT)_per_s": 19.5}}, "400 °C": {"log10_of_the_rate_per_s": {"ωB97M-V": -3.4, "PBE0-D3(BJ)": -3.8, "r²SCAN-D4": -6.7, "ωB97M(2)": -7.3, "CCSD(T)": -6.7}, "spread_across_methods_in_powers_of_ten": 3.8, "in_ωB97M-V": {"set_by": "the products' parting", "ΔH_kJ_per_mol": 294, "log10_of_the_prefactor_of_exp(−ΔH/RT)_per_s": 19.4}}}, "species": [{"species": "VCl3(OEt)", "name": "trichloro(ethoxo)vanadium", "formula": "C2H5Cl3OV", "spin": "doublet", "⟨S²⟩_in_ωB97M-V": 0.76, "starts_relaxed": {"by the learned potential": 24, "by DFT, until clearly higher": 3}, "in_PBE0-D3(BJ)": {"bonds_to_the_centre": [{"ligand": "Cl", "count": 2, "distances_Å": {"V–Cl": 2.155}, "bond_order": 0.94, "relaxed_force_constant_N_per_m": 251, "ligand's_intrinsic_charge_e": -0.37}, {"ligand": "Cl", "count": 1, "distances_Å": {"V–Cl": 2.141}, "bond_order": 0.99, "relaxed_force_constant_N_per_m": 267, "ligand's_intrinsic_charge_e": -0.34}, {"ligand": "OEt", "count": 1, "distances_Å": {"V–O": 1.707}, "bond_order": 1.17, "relaxed_force_constant_N_per_m": 457, "ligand's_intrinsic_charge_e": -0.18}], "angles_degrees": {"Cl–V–Cl": [107, 111], "Cl–V–O": [105, 116]}, "centre's_charge_e": {"intrinsic": 1.27, "Bader": 1.96}, "centre's_intrinsic_spin_population": 1.02, "dipole_moment_D": 3.46, "highest_filled_level_eV": -7.55, "orbital_gap_eV": 3.63, "zero_point_energy_kJ_per_mol": 195.8, "entropy_at_298_K_J_per_mol_K": 437, "strongest_harmonic_infrared_bands_[cm⁻¹,km/mol]": [[480, 113], [500, 140], [706, 93], [966, 95], [1084, 371]], "atoms_Å": "V 0.000 0.000 0.000; Cl -1.911 -0.687 0.718; Cl -0.076 2.075 -0.521; Cl 1.430 -0.363 1.571; C 0.997 -2.883 -2.716; C 0.585 -2.490 -1.320; O 0.431 -1.078 -1.252; H 1.116 -3.967 -2.768; H 1.946 -2.418 -2.985; H 0.242 -2.582 -3.442; H 1.336 -2.784 -0.581; H -0.368 -2.947 -1.038"}}, {"species": "VCl3", "name": "vanadium trichloride", "formula": "Cl3V", "spin": "triplet", "⟨S²⟩_in_ωB97M-V": 2.016, "spins_tried": ["singlet", "triplet"], "electronic_energies_of_other_low_spins_over_this_one_kJ_per_mol": {"broken-symmetry singlet (a mixture of spins, with ⟨S²⟩ = 0.93 in ωB97M-V)": {"ωB97M-V": 37.4, "PBE0-D3(BJ)": 37.2, "r²SCAN-D4": 33.5, "ωB97M(2)": 37.1}}, "starts_relaxed": {"by the learned potential": 22, "by DFT, until clearly higher": 10}, "in_PBE0-D3(BJ)": {"bonds_to_the_centre": [{"ligand": "Cl", "count": 1, "distances_Å": {"V–Cl": 2.143}, "bond_order": 0.99, "relaxed_force_constant_N_per_m": 260, "ligand's_intrinsic_charge_e": -0.38}, {"ligand": "Cl", "count": 2, "distances_Å": {"V–Cl": 2.154}, "bond_order": 0.94, "relaxed_force_constant_N_per_m": 244, "ligand's_intrinsic_charge_e": -0.4}], "angles_degrees": {"Cl–V–Cl": [114, 123]}, "centre's_charge_e": {"intrinsic": 1.19, "Bader": 1.69}, "centre's_intrinsic_spin_population": 2.1, "dipole_moment_D": 0.61, "highest_filled_level_eV": -7.94, "orbital_gap_eV": 3.92, "zero_point_energy_kJ_per_mol": 9.8, "entropy_at_298_K_J_per_mol_K": 342, "strongest_harmonic_infrared_bands_[cm⁻¹,km/mol]": [[457, 253], [515, 155]], "atoms_Å": "V 0.000 0.000 0.000; Cl -0.416 1.037 -1.829; Cl -1.446 -0.212 1.583; Cl 1.902 -0.922 0.418"}}, {"species": "OEt", "name": "ethoxyl radical", "formula": "C2H5O", "smiles": "CC[O]", "spin": "doublet", "⟨S²⟩_in_ωB97M-V": 0.754}], "notes_on_the_results": {"doubts": ["ωB97M-V's reaction energy is 42 kJ/mol below CCSD(T)'s 354 (both electronic), so the main value is unsure.", "The DFT code warned of VCl3 in CCSD(T) (reference not lowest), so that method's value is less sure."]}, "run_times": ["search over shapes, conformers and spins, with the learned potential OrbMol-v2, 3 runs (4 to 12 atoms): 16 to 61 s each on 4 vCPUs (AMD EPYC).", "PBE0-D3(BJ) relaxations and vibrations, in the DFT code (12 atoms): 820 s on 8 vCPUs (AMD EPYC).", "single points in four functionals, with PBE0's charges and bond orders, in the DFT code (12 atoms): 289 s on 8 vCPUs (AMD EPYC).", "PBE0-D3(BJ) relaxations and vibrations, in the DFT code, 2 runs (4 to 8 atoms): 45 to 1,504 s each on 4 vCPUs (AMD EPYC).", "single points in four functionals, with PBE0's charges and bond orders, in the DFT code, 3 runs (4 to 8 atoms): 31 to 135 s each on 4 vCPUs (AMD EPYC).", "CCSD(T) in a triple-zeta basis, and MP2 in a quadruple-zeta one, in the DFT code, in which at least one calculation stopped for want of memory (12 atoms): 352 s on 16 vCPUs (AMD EPYC).", "CCSD(T) in a triple-zeta basis, and MP2 in a quadruple-zeta one, in the DFT code (12 atoms): 1,039 s on 32 vCPUs (AMD EPYC).", "CCSD(T) in a triple-zeta basis, and MP2 in a quadruple-zeta one, in the DFT code, 3 runs (4 to 8 atoms): 27 to 175 s each on 8 vCPUs (AMD EPYC).", "PBE0-D3(BJ) single points of the two unrelaxed fragments, in the DFT code (4 atoms): 18 s on 4 vCPUs (AMD EPYC)."]}